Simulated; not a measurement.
{"formula": "LiTiON", "space_group": "Pmmn", "property": "spin–orbit splittings at the band edges", "method": {"name": "r²SCAN with spin–orbit coupling", "program": "dft", "known_error": "In our tests on 11 semiconductors with no atom heavier than tellurium, r²SCAN's split-off energies were typically 5% under the measured ones (in Carrier and Wei, arXiv:cond-mat/0403409), while its gaps are usually too narrow, and its spin splittings have had only one test against measurement (Sakano et al., arXiv:1205.3005)."}, "notes": ["The bands, and so the gap, were made self-consistent with spin–orbit coupling, with no atom moved.", "The crystal has an inversion, which with time reversal keeps every level twofold, so no band's spins are split.", "The remaining notes are on the crystal's structure and ground state.", "The gap in r²SCAN is typically 20 to 30% too narrow, by our tests."], "values": {"r²SCAN_gap_without_the_coupling_eV": 1.41, "r²SCAN_gap_with_the_coupling_eV": 1.41, "valence_top_at": "Γ", "conduction_bottom_at": "Γ", "valence_spin_splitting_meV": 0, "valence_spin_splitting_coefficient_α_eV_Å": 0, "conduction_spin_splitting_meV": 0, "conduction_spin_splitting_coefficient_α_eV_Å": 0}, "structure": {"origin_choice": 2, "cell": {"a": 2.962, "b": 4.059, "c": 6.042}, "sites": [["Li", "2a", 0.25, 0.25, 0.1104], ["Ti", "2a", 0.25, 0.25, 0.6338], ["O", "2b", 0.25, 0.75, 0.1461], ["N", "2b", 0.25, 0.75, 0.6014]], "relaxed_in": "r²SCAN", "starting_structure": "a calculated one, made by putting other elements into a structure from the Materials Project or the Crystallography Open Database and relaxing it with the learned potential PET-OMat"}, "ground_state": {"method": "r²SCAN", "program": "dft", "energy_above_hull_meV_per_atom": 12, "magnetic_order": "none"}, "notes_on_the_results": {"notes": ["Without the coupling, neither edge is a threefold level that lies clear of the other bands, so no split-off energy is given.", "The remaining notes are on the crystal's structure and ground state.", "The crystal lies 12 meV per atom above another structure of this formula, one from our own calculations in space group Pmmn too but 22% larger in volume."]}, "run_times": {"this_property": ["r²SCAN+SOC single point with band energies (8 atoms, 120 k-points, with a search for the band edges over many further k-points): 7 s on 16 vCPUs (Intel Xeon)."]}}